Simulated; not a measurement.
{"material": "amorphous SiO₂/largely crystalline HfO₂ with an oxide layer of 50% Ce and 50% Gd, at 10.9×10¹⁴ cations/cm²", "family": "thinner and thicker dipole layers between amorphous silica and largely crystalline hafnia", "design": {"dopant": "Ce", "codopant": "Gd", "share": 50, "cations": 12}, "added_cations_1e14_per_cm2": {"Ce": 5.44, "Gd": 5.44}, "method": "Learned potentials made this structure. NEP89 quenched the two films, and PET-MAD relaxed them, and then, with every mass set to 25 u, melted the middle of the stack at 5000 K, held it at 3200 K for 4.5 ps, cooled it to 1400 K in 9 ps and then to 100 K, and relaxed it. r²SCAN in VASP at 420 eV (PAW, Γ point, dipole correction) then relaxed it for up to 12 steps, towards 0.12 eV/Å. Atoms tagged 0 stayed where the potentials put them, and those tagged 2 moved as one body. A threshold shift is the vacuum step of a blank, which is the same stack with a layer of HfO₂, less this stack's. The learned potential is poor for open 4f shells, so it melted Y in place of Gd, and only the DFT relaxation tells the two apart. There Gd is trivalent, with its 4f electrons held in the core, so their levels are left out of the gap. Our DFT code has no PAW file of Eu, Gd or Yb with 4f in the core, so VASP calculated these cells. The undoped ones are our DFT code's. The blank's layer has as many cations as this one. What HSE06 adds to the blank is taken from a blank with eight. No cell was tested for whether bonds still join the silica to the hafnia.", "check_against_measurements": "At this dose the method failed its check. With La, Al and Y, mean shifts from the blank were 0.37 V off, where predicting no shift gives 0.29, though the three came out in the measured order. From the stack with no layer, which wasn't the check's zero, they were 0.20 V off. The measured values were interpolated or scaled from other doses, and the other elements and quantities are unchecked at this one. No measured shift was compared for Ce. Measured with Gd alone, in other stacks: about −0.35 V from a cap of unknown dose, though +0.11 V without the gate's silicon overlayer (Caraveo-Frescas et al., Applied Physics Letters, 2012).", "limits": "There is no silicon channel, gate metal or fixed charge, and the layer was put at the interface by hand. The potentials have no explicit long-range electrostatics. PET-MAD's energies favour large dipoles more than r²SCAN's do, so it probably exaggerates differences between layers. The slab's free faces can set its gap. The melt's height is fixed by an assumed volume for each oxide, which the added thickness mostly repeats.", "note": "This is one small glass. Its step scatters from glass to glass by 0.6 to 1.2 V, depending on the layer, so only the mean of many is a prediction. A state's shares are of its weight inside VASP's PAW spheres, and another division would give other shares.", "zero_of_the_shifts": "The blank only adds HfO₂ to HfO₂, which should shift nothing, yet its vacuum step lies 0.41 ± 0.05 V from that of the stack with no layer, for an unknown cause. So the zero of these shifts is unsure by about that much, and those from the blank were mostly more negative than the measured ones.", "threshold_shift_of_all_cells_V": {"mean": -0.702, "standard_error": 0.07, "cells": 125, "mean_from_the_stack_with_no_layer": -0.285}, "left_out_of_the_mean_because": "the gap was under 0.2 eV", "r2SCAN": {"vacuum_step_hafnia_less_silica_eV": 0.311, "slab_gap_eV": 0.031, "highest_filled_state_shares": {"O": 0.9, "Si": 0.0, "Hf": 0.09, "Gd": 0.02, "Ce": 0.0}, "lowest_empty_state_shares": {"O": 0.02, "Si": 0.0, "Hf": 0.0, "Gd": 0.0, "Ce": 0.98}, "threshold_shift_V": -1.862, "largest_force_left_eV_per_angstrom": 1.519, "dopants": {"Ce": {"effective_coordination_number": 4.76, "oxygen_bond_angstrom": 2.223, "share_of_its_oxygens_on_Si": 0.43, "share_of_its_oxygens_on_Hf": 0.39}, "Gd": {"effective_coordination_number": 5.73, "oxygen_bond_angstrom": 2.326, "share_of_its_oxygens_on_Si": 0.3, "share_of_its_oxygens_on_Hf": 0.61}}, "Si_O_Si_bridges": 41, "oxygens_on_one_Si": 15, "O_O_bonds": 0}, "structure_from_the_learned_potentials": {"cell_angstrom": [10.5, 10.5, 31.0], "elements": "O Si Si O O O Si O O O O Si O Si Si O Si Si O O O Si Si O O O O O O O O O Si O O O Si Si O O O Si O O O O Si O Si O Si O O O O Si O O Si Si O O Si Si O O Si O Si O O O Hf O O Hf O O Hf O O O Hf Hf Hf O O Hf O O Hf O O Hf O O O Hf O O O O O O Hf Hf O O O O O O O O O O O Hf Hf O O O O O O Hf Hf O O Hf O O Hf Hf Hf O O O O Hf O Hf Hf Hf O O O O Gd O O Gd O O O Gd O Ce O Ce O Gd O O Gd O Gd Ce Ce O O O O O Ce O Ce", "tags": "110111100111101011111011101101111001010000000011000001100111110010010000122122112221122122111222111111122111211212221221112122122211222221111221111111111111111111111111111111111", "positions_angstrom": [[3.581, 9.584, 12.905], [1.779, 8.077, 9.559], [0.545, 3.571, 8.985], [0.218, 9.338, 12.408], [10.46, 4.701, 9.982], [3.526, 3.624, 17.997], [7.306, 4.28, 11.655], [4.433, 6.752, 5.398], [5.133, 9.379, 5.894], [8.766, 9.025, 10.595], [4.891, 5.552, 9.653], [9.917, 8.074, 11.665], [0.934, 3.882, 12.256], [8.955, 9.348, 7.034], [1.412, 6.613, 15.681], [5.259, 4.156, 5.454], [4.044, 9.024, 11.483], [0.002, 0.45, 12.294], [5.35, 9.662, 10.582], [1.436, 1.295, 12.255], [5.461, 0.081, 19.312], [8.358, 6.497, 8.288], [1.852, 2.697, 11.526], [6.154, 3.339, 12.289], [7.098, 5.752, 12.291], [4.256, 7.725, 7.835], [8.484, 6.606, 9.898], [8.313, 2.244, 19.374], [6.817, 6.023, 8.212], [3.427, 2.963, 11.819], [10.18, 6.326, 12.192], [8.559, 8.009, 12.744], [5.816, 0.438, 9.636], [9.848, 2.943, 8.011], [9.446, 10.3, 8.248], [5.155, 1.727, 10.362], [4.066, 5.213, 5.832], [4.947, 2.308, 11.886], [5.896, 3.523, 7.864], [5.955, 1.586, 5.939], [10.474, 4.151, 5.721], [6.244, 3.152, 6.318], [1.408, 8.662, 8.071], [2.59, 8.597, 5.831], [10.284, 9.016, 6.109], [8.441, 7.936, 7.608], [4.516, 2.574, 17.263], [9.868, 0.807, 10.791], [6.064, 0.06, 6.552], [7.864, 3.404, 6.132], [1.165, 8.214, 6.538], [2.559, 4.74, 5.384], [1.379, 4.453, 7.887], [7.424, 0.561, 9.73], [1.483, 2.636, 9.924], [1.242, 4.994, 6.336], [0.971, 6.608, 6.367], [2.505, 6.617, 9.402], [10.235, 4.83, 11.566], [8.923, 10.437, 9.801], [6.77, 9.28, 21.292], [7.073, 4.128, 10.06], [9.262, 3.897, 6.796], [3.867, 6.323, 8.625], [2.85, 8.998, 10.371], [5.434, 0.229, 8.052], [4.122, 8.143, 6.237], [0.449, 7.856, 10.384], [6.134, 4.733, 8.925], [9.126, 5.378, 7.438], [7.634, 10.082, 6.395], [3.843, 5.244, 7.431], [6.455, 7.008, 16.693], [5.484, 7.687, 23.799], [5.483, 10.41, 23.606], [9.001, 2.402, 21.22], [8.984, 7.686, 23.798], [7.236, 5.2, 25.56], [3.716, 5.749, 18.164], [10.368, 3.931, 21.285], [8.986, 10.41, 23.606], [0.233, 2.76, 25.61], [8.984, 3.907, 25.187], [5.432, 4.017, 21.747], [0.0, 9.044, 17.836], [3.733, 5.201, 25.561], [8.982, 2.436, 23.798], [1.797, 4.592, 21.506], [3.733, 8.009, 25.612], [7.233, 2.759, 25.616], [1.874, 7.665, 20.643], [1.732, 1.874, 20.078], [8.944, 7.594, 20.802], [8.985, 9.156, 25.189], [0.234, 8.008, 25.612], [0.235, 10.451, 25.563], [7.145, 6.38, 22.085], [7.0, 3.955, 19.113], [8.66, 3.937, 14.558], [3.744, 1.148, 17.336], [6.292, 8.899, 17.583], [0.604, 9.142, 21.427], [8.527, 6.781, 16.649], [0.233, 5.201, 25.561], [1.984, 3.906, 25.187], [8.968, 9.397, 21.301], [2.046, 5.845, 16.995], [3.55, 6.856, 21.954], [7.234, 10.449, 25.563], [0.187, 3.351, 17.018], [5.715, 2.497, 20.518], [8.986, 5.16, 23.603], [3.777, 0.925, 22.0], [1.985, 10.409, 23.606], [5.484, 5.161, 23.604], [5.484, 2.436, 23.8], [2.868, 9.437, 20.268], [5.484, 3.907, 25.187], [7.233, 6.572, 24.087], [3.524, 3.757, 21.923], [1.735, 1.937, 15.275], [0.532, 6.345, 21.902], [1.984, 2.435, 23.798], [5.532, 5.213, 20.211], [3.734, 2.76, 25.613], [3.734, 1.32, 24.088], [8.976, 5.704, 21.406], [7.234, 8.008, 25.614], [1.983, 5.16, 23.604], [1.984, 9.156, 25.188], [0.669, 7.584, 19.036], [7.664, 3.942, 21.408], [0.233, 6.571, 24.086], [5.485, 9.157, 25.189], [0.232, 1.32, 24.087], [1.984, 7.687, 23.796], [3.734, 10.45, 25.564], [10.486, 1.166, 21.974], [4.048, 7.452, 19.252], [1.891, 0.364, 21.332], [2.283, 5.535, 19.851], [7.233, 1.321, 24.089], [3.733, 6.572, 24.086], [5.641, 0.559, 21.238], [9.12, 9.994, 19.395], [5.028, 1.264, 13.081], [8.12, 4.098, 17.338], [3.943, 9.661, 15.611], [8.528, 6.25, 14.315], [1.412, 10.319, 17.836], [8.602, 5.304, 19.446], [1.701, 1.987, 17.977], [0.169, 5.561, 15.217], [2.432, 6.887, 14.491], [4.652, 2.819, 15.644], [4.288, 7.868, 14.375], [7.472, 1.214, 21.994], [6.935, 7.575, 11.16], [0.61, 7.916, 16.245], [0.034, 3.116, 14.852], [8.88, 3.964, 11.896], [5.501, 7.401, 21.073], [6.683, 8.334, 14.872], [7.202, 1.14, 15.745], [7.448, 0.424, 18.127], [6.052, 2.557, 17.795], [6.782, 3.577, 15.7], [3.561, 0.909, 14.668], [8.012, 10.058, 14.819], [4.81, 7.635, 11.924], [5.802, 5.344, 17.752], [8.968, 9.887, 16.677], [4.374, 7.221, 16.648], [6.54, 5.711, 15.087], [4.15, 9.347, 18.014], [9.65, 0.973, 13.565], [9.84, 5.36, 17.635]]}, "structure_after_r2SCAN": {"cell_angstrom": [10.5, 10.5, 31.0], "elements": "O Si Si O O O Si O O O O Si O Si Si O Si Si O O O Si Si O O O O O O O O O Si O O O Si Si O O O Si O O O O Si O Si O Si O O O O Si O O Si Si O O Si Si O O Si O Si O O O Hf O O Hf O O Hf O O O Hf Hf Hf O O Hf O O Hf O O Hf O O O Hf O O O O O O Hf Hf O O O O O O O O O O O Hf Hf O O O O O O Hf Hf O O Hf O O Hf Hf Hf O O O O Hf O Hf Hf Hf O O O O Gd O O Gd O O O Gd O Ce O Ce O Gd O O Gd O Gd Ce Ce O O O O O Ce O Ce", "tags": "110111100111101011111011101101111001010000000011000001100111110010010000122122112221122122111222111111122111211212221221112122122211222221111221111111111111111111111111111111111", "positions_angstrom": [[3.44, 9.556, 12.741], [1.765, 8.085, 9.542], [0.545, 3.571, 8.985], [0.081, 9.366, 12.396], [10.462, 4.73, 9.948], [2.953, 3.599, 17.669], [7.287, 4.241, 11.662], [4.433, 6.752, 5.398], [5.133, 9.379, 5.894], [8.701, 9.039, 10.513], [4.899, 5.56, 9.648], [9.833, 8.089, 11.606], [0.919, 3.935, 12.216], [8.955, 9.348, 7.034], [0.919, 6.594, 15.421], [5.259, 4.156, 5.454], [4.011, 9.044, 11.355], [-0.114, 0.474, 12.245], [5.367, 9.687, 10.545], [1.342, 1.309, 12.259], [4.727, 0.145, 18.981], [8.358, 6.497, 8.288], [1.811, 2.709, 11.539], [6.134, 3.28, 12.282], [6.983, 5.735, 12.193], [4.256, 7.725, 7.835], [8.488, 6.609, 9.892], [7.653, 2.22, 19.154], [6.817, 6.023, 8.212], [3.388, 2.918, 11.853], [10.119, 6.398, 12.109], [8.386, 8.02, 12.604], [5.806, 0.484, 9.619], [9.848, 2.943, 8.011], [9.446, 10.3, 8.248], [5.109, 1.754, 10.326], [4.066, 5.213, 5.832], [4.91, 2.252, 11.884], [5.896, 3.523, 7.864], [5.955, 1.586, 5.939], [10.474, 4.151, 5.721], [6.244, 3.152, 6.318], [1.408, 8.662, 8.071], [2.59, 8.597, 5.831], [10.284, 9.016, 6.109], [8.441, 7.936, 7.608], [3.962, 2.576, 16.933], [9.859, 0.829, 10.716], [6.064, 0.06, 6.552], [7.864, 3.404, 6.132], [1.165, 8.214, 6.538], [2.559, 4.74, 5.384], [1.379, 4.453, 7.887], [7.409, 0.628, 9.697], [1.484, 2.643, 9.93], [1.242, 4.994, 6.336], [0.971, 6.608, 6.367], [2.509, 6.625, 9.413], [10.223, 4.893, 11.528], [8.887, 10.466, 9.766], [6.139, 9.406, 20.894], [7.062, 4.109, 10.056], [9.262, 3.897, 6.796], [3.867, 6.323, 8.625], [2.862, 9.068, 10.216], [5.434, 0.229, 8.052], [4.122, 8.143, 6.237], [0.429, 7.922, 10.362], [6.134, 4.733, 8.925], [9.126, 5.378, 7.438], [7.634, 10.082, 6.395], [3.843, 5.244, 7.431], [5.996, 6.975, 16.579], [4.771, 7.702, 23.466], [4.77, 10.426, 23.273], [8.297, 2.424, 20.999], [8.271, 7.702, 23.465], [6.523, 5.216, 25.227], [3.178, 5.705, 17.93], [9.667, 3.947, 20.968], [8.273, 10.425, 23.273], [-0.48, 2.775, 25.277], [8.271, 3.923, 24.854], [4.703, 4.078, 21.424], [-0.59, 8.981, 17.489], [3.02, 5.216, 25.228], [8.269, 2.451, 23.465], [1.09, 4.593, 21.212], [3.02, 8.024, 25.28], [6.52, 2.774, 25.283], [1.232, 7.635, 20.307], [1.079, 1.837, 19.802], [8.25, 7.615, 20.521], [8.272, 9.172, 24.856], [-0.479, 8.024, 25.279], [-0.478, 10.467, 25.23], [6.445, 6.408, 21.756], [6.38, 3.944, 18.87], [8.193, 3.962, 14.333], [3.219, 1.128, 16.939], [5.73, 8.789, 17.489], [-0.049, 9.12, 21.077], [8.058, 6.784, 16.542], [-0.48, 5.217, 25.228], [1.272, 3.922, 24.854], [8.349, 9.428, 20.957], [1.525, 5.891, 16.774], [2.824, 6.881, 21.63], [6.521, 10.465, 25.23], [-0.337, 3.302, 16.774], [5.01, 2.557, 20.197], [8.273, 5.176, 23.27], [3.083, 0.941, 21.671], [1.272, 10.425, 23.273], [4.772, 5.176, 23.271], [4.772, 2.451, 23.467], [2.213, 9.439, 19.961], [4.772, 3.923, 24.854], [6.52, 6.587, 23.754], [2.822, 3.779, 21.623], [1.314, 1.951, 15.003], [-0.148, 6.353, 21.549], [1.272, 2.451, 23.465], [4.788, 5.251, 19.869], [3.021, 2.775, 25.28], [3.021, 1.336, 23.756], [8.285, 5.725, 21.13], [6.522, 8.024, 25.281], [1.27, 5.176, 23.271], [1.271, 9.172, 24.855], [0.012, 7.512, 18.684], [6.958, 3.985, 21.08], [-0.48, 6.586, 23.753], [4.772, 9.173, 24.856], [-0.48, 1.336, 23.754], [1.27, 7.703, 23.463], [3.021, 10.466, 25.231], [9.776, 1.139, 21.635], [3.277, 7.445, 18.969], [1.215, 0.333, 21.051], [1.6, 5.486, 19.534], [6.52, 1.337, 23.756], [3.02, 6.587, 23.753], [4.942, 0.64, 20.904], [8.576, 9.941, 19.03], [4.981, 1.148, 13.016], [7.616, 4.064, 17.129], [3.503, 9.597, 15.378], [8.158, 6.335, 14.261], [0.903, 10.18, 17.472], [7.931, 5.339, 19.187], [1.154, 1.892, 17.688], [-0.269, 5.49, 14.983], [1.987, 6.843, 14.26], [4.124, 2.835, 15.312], [3.942, 7.718, 14.22], [6.732, 1.29, 21.696], [6.85, 7.546, 11.049], [0.031, 7.902, 15.847], [-0.398, 3.154, 14.62], [8.886, 3.993, 11.853], [4.815, 7.494, 20.782], [6.372, 8.351, 14.683], [6.683, 1.148, 15.518], [6.86, 0.385, 17.844], [5.471, 2.565, 17.513], [6.291, 3.6, 15.441], [3.141, 0.877, 14.429], [7.53, 10.144, 14.491], [4.728, 7.617, 11.738], [5.304, 5.287, 17.494], [8.44, 9.878, 16.337], [3.914, 7.126, 16.425], [6.051, 5.798, 14.891], [3.494, 9.34, 17.751], [9.401, 1.046, 13.386], [9.357, 5.283, 17.533]]}, "run_times": ["melt and quench of 2 cells with the learned potential PET-MAD, 64 runs (177 atoms): 2,506 to 5,642 s each on 4 vCPUs (AMD EPYC, Intel Xeon).", "r²SCAN relaxation in VASP, 128 runs (177 atoms): 2,319 to 20,330 s each on 16 vCPUs (AMD EPYC, Intel Xeon).", "HSE06 single point in VASP, 4 runs (177 atoms): 1,984 to 5,320 s each on 16 vCPUs (AMD EPYC)."]}